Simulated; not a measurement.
{"title": "SiH₂* → SiH* + H*, bridging neighbouring atoms of two dimers in one row (Si and Si) on Si(001)-2×1, strained by −1.5% in its plane", "sort": "decomposition of an adsorbed fragment", "process": "epitaxy on Si from the vapour, or its doping, pretreatment or contamination", "equation": "SiH₂* → SiH* + H*", "surface": "Si(001)-2×1, strained by −1.5% in its plane: rows of dimers, eight to a cell. It is clean but for the reacting site. The site is neighbouring atoms of two dimers in one row (Si and Si), which the group bridges. In the equation, * marks a group on the surface.", "series": [{"series": "decomposition of an adsorbed fragment, as the strain changes (reaction: SiH₂* → SiH* + H*; crystal: Si; face: (001)-2×1; cover of the other sites: none; bridging neighbouring atoms of two dimers in one row (Si and Si))", "what_changes": "the strain", "here": "strained by −1.5% in its plane"}, {"series": "decomposition of an adsorbed fragment, as the site changes (reaction: SiH₂* → SiH* + H*; crystal: Si; face: (001)-2×1; cover of the other sites: none; strain: strained by −1.5% in its plane)", "what_changes": "the site", "here": "bridging neighbouring atoms of two dimers in one row (Si and Si)"}, {"series": "decomposition of an adsorbed fragment, as the crystal changes (reaction: SiH₂* → SiH* + H*; face: (001)-2×1; cover of the other sites: none; site: neighbouring atoms of two dimers in one row, bridged; strain: strained by −1.5% in its plane)", "what_changes": "the crystal", "here": "Si, bridging neighbouring atoms of two dimers in one row (Si and Si)"}], "method": {"slab": "The slab has 7 atomic layers, and was built, before its strain, at the bulk's r²SCAN+rVV10 lattice constants. Its lowest two layers are held, as is the underside's ending of H. The top's reconstruction and cover were chosen, and weren't tested against others. For this record DFT relaxed all but the 64 held atoms of the slab's 147 (Si₁₁₃H₃₄), in a periodic cell of 15.14 by 15.14 Å at 90° (2.29 nm²) that is 25 Å high.", "dft": "Plane-wave PAW DFT in our DFT code, with a cutoff of 510 eV (around which the plane waves fade out), the single k-point (0.25, 0.25), Gaussian smearing of 0.02 eV and a dipole correction. Structures were converged on r²SCAN+rVV10's own forces, to 0.03 eV/Å unless a doubt says otherwise, by our optimiser, in which a learned potential only chooses the next point. Each energy is then a single point with a search for lower electronic states, magnetic ones included. The values in HSE06-D3(BJ), rev-vdW-DF2 and RPBE are such single points on r²SCAN+rVV10's structures, and not those methods' own minima or saddles. RPBE has no dispersion term, so can put a state that dispersion binds, as it does a large adsorbed molecule, far too high.", "search": "Paths were searched with the potential PET-MAD (PET-MAD-S 1.6, learned from r²SCAN without spin), with D3(BJ) added. From 4 choices of reacting atoms it relaxed 98 poses with the bonds half made, tried to climb from 4 of them to saddles, and drove the bonds from 10 other starts, and found 14 paths, repeats included. The choices were of these sorts: the group's H moves to a surface Si atom that is bonded to its site; the group's H moves to a surface Si atom that is three or more bonds from its site. 4 of the lowest paths were then tried in DFT. The record gives one that runs downhill from the gas if there is one, and otherwise the lowest, preferring those without side reactions. Each saddle has a negative curvature in DFT, and was followed down on both sides. A lower path, or another reaction altogether, may exist.", "zero_point_terms": "They are harmonic, from the vibrations of 8 atoms at and around the reacting bonds, with all the others held. Each is for r²SCAN+rVV10's own states, and needn't suit a method whose value is between others.", "warnings": "The optimiser's points go through the program's interface for dynamics, which can warn of a trajectory's energy whenever the search jumps to an unrelated structure. A real change of electronic state at a given structure shows against its single point, and is then listed as a doubt."}, "known_errors": ["This sort of step missed our check against measurements. Against a barrier that we estimated from the measured lifetime of SiH₃ on Si(001) and an assumed prefactor, with zero-point terms added and the lowest of our mechanisms, r²SCAN+rVV10 was 0.34 eV too low (36% of its size). On the same structures the error was 0.34 eV (37%) in HSE06-D3(BJ), 0.53 eV (56%) in rev-vdW-DF2, 0.40 eV (43%) in RPBE.", "In 94 random steps of this kind, a second search with two to four times the tries found a path more than 0.1 eV lower, or one with no barrier, in 6, where barriers averaged 1.0 eV. Six slower ones hadn't ended, and neither search can find a mechanism that wasn't among its routes.", "On our structures, mostly of non-metals, VASP's single points repeated 133 of r²SCAN+rVV10's barriers to 0.008 eV on average (1% of their mean size), and 159 reaction energies to 0.012 eV (1%). A finer k-mesh moved such values by under 0.01 eV on average (under 1%), and by 0.17 eV at most.", "Energies are electronic ones, extrapolated to no smearing, with no zero-point, thermal or entropy terms and no spin–orbit coupling. They hold for this slab and coverage, and the slab's size wasn't varied for this case."], "doubts": ["Some of these results are doubtful; see the notes after them."], "reacting_bonds": {"site_and_mechanism": "the group's H moves to a surface Si atom that is bonded to its site", "bonds_to_form": ["H147–Si12"], "bonds_to_break": ["Si145–H147"]}, "outcome": "One saddle was found on the path.", "values": [{"quantity": "barrier", "definition": "The energy of the saddle less that of the surface before the step. The path itself starts 0.12 eV above the latter, and no barrier between those two was calculated.", "eV": {"r²SCAN+rVV10": 1.05, "HSE06-D3(BJ)": 1.08, "rev-vdW-DF2": 0.77, "RPBE": 0.81}, "agreement": "The slab's 3 methods with dispersion span 0.31 eV, or 30% of r²SCAN+rVV10's value.", "zero_point_term_to_add_eV": {"r²SCAN+rVV10": -0.09}}, {"quantity": "reverse barrier", "definition": "The energy of the saddle less that of the path's end.", "eV": {"r²SCAN+rVV10": 0.96, "HSE06-D3(BJ)": 0.95, "rev-vdW-DF2": 0.65, "RPBE": 0.71}, "agreement": "The slab's 3 methods with dispersion span 0.31 eV, or 32% of r²SCAN+rVV10's value.", "zero_point_term_to_add_eV": {"r²SCAN+rVV10": -0.06}}, {"quantity": "reaction energy", "definition": "The energy of the path's end less that of the surface before the step. It's negative where the step releases energy. The product is the minimum in which this path ends, relaxed again from a start with unpaired spins, and may not be the lowest.", "eV": {"r²SCAN+rVV10": 0.09, "HSE06-D3(BJ)": 0.13, "rev-vdW-DF2": 0.13, "RPBE": 0.1}, "agreement": "The slab's 3 methods with dispersion agree on the sign, and span 0.04 eV. RPBE, without dispersion, has the same sign as r²SCAN+rVV10.", "zero_point_term_to_add_eV": {"r²SCAN+rVV10": -0.03}}, {"quantity": "reaction energy to the lowest product found", "definition": "The same equation's energy, to the lowest product of a separate search over sites and conformers, which a learned potential proposed and DFT relaxed. No path to that product was calculated. This case's series take this value. Its route or site, before it relaxed: the group's H moves to a surface Si atom that is bonded to its site. In it Si16 is bonded to H147, Si32, Si28 and Si15; Si145 is bonded to H146, Si15, Si11 and Si27; H147 is bonded to Si16. Its total moment in r²SCAN+rVV10 is 0.0 μB, unlike that of the path's end.", "eV": {"r²SCAN+rVV10": -0.39, "HSE06-D3(BJ)": -0.35, "rev-vdW-DF2": -0.55, "RPBE": -0.44}, "agreement": "The slab's 3 methods with dispersion agree on the sign, and span 0.20 eV, or 51% of r²SCAN+rVV10's value. RPBE, without dispersion, has the same sign as r²SCAN+rVV10."}], "rate_constants": {"about": "log₁₀ of rates in s⁻¹ over one saddle at one site, by harmonic transition-state theory. Each takes its method's energies, and r²SCAN+rVV10's quantum vibrations of the atoms that the zero-point terms cover, with those under 50 cm⁻¹ raised to that. The spread is that of the methods with dispersion. It isn't the whole error, since tunnelling, other paths, anharmonic motion and the other atoms' entropy are left out. None is given where a barrier is too low for the theory, or from a molecule that the method binds by under 3kT. They haven't been checked against measurements, and aren't rates of growth or etching.", "tables": [{"of": "From the surface before the step over the saddle.", "rates": [{"celsius": 400, "log10_per_second": {"r²SCAN+rVV10": 5.7, "HSE06-D3(BJ)": 5.4, "rev-vdW-DF2": 7.7, "RPBE": 7.4}, "spread_in_decades": 2.3}, {"celsius": 600, "log10_per_second": {"r²SCAN+rVV10": 7.4, "HSE06-D3(BJ)": 7.2, "rev-vdW-DF2": 9.0, "RPBE": 8.7}, "spread_in_decades": 1.8}, {"celsius": 800, "log10_per_second": {"r²SCAN+rVV10": 8.4, "HSE06-D3(BJ)": 8.3, "rev-vdW-DF2": 9.7, "RPBE": 9.6}, "spread_in_decades": 1.4}, {"celsius": 1000, "log10_per_second": {"r²SCAN+rVV10": 9.2, "HSE06-D3(BJ)": 9.1, "rev-vdW-DF2": 10.3, "RPBE": 10.1}, "spread_in_decades": 1.2}]}, {"of": "Backwards from the path's end over the saddle.", "rates": [{"celsius": 400, "log10_per_second": {"r²SCAN+rVV10": 5.9, "HSE06-D3(BJ)": 6.0, "rev-vdW-DF2": 8.3, "RPBE": 7.8}, "spread_in_decades": 2.4}, {"celsius": 600, "log10_per_second": {"r²SCAN+rVV10": 7.5, "HSE06-D3(BJ)": 7.6, "rev-vdW-DF2": 9.3, "RPBE": 9.0}, "spread_in_decades": 1.8}, {"celsius": 800, "log10_per_second": {"r²SCAN+rVV10": 8.5, "HSE06-D3(BJ)": 8.5, "rev-vdW-DF2": 10.0, "RPBE": 9.7}, "spread_in_decades": 1.5}, {"celsius": 1000, "log10_per_second": {"r²SCAN+rVV10": 9.2, "HSE06-D3(BJ)": 9.2, "rev-vdW-DF2": 10.4, "RPBE": 10.2}, "spread_in_decades": 1.2}]}]}, "notes": ["HSE06-D3(BJ)'s values are less sure, since the program warned of the surface before the step, the saddle and the path's end (dispersion reference change)."], "states": {"about": "All of these are r²SCAN+rVV10's, unless a key names another method. An atom's number is its place in the cell, and a bonded neighbour is any atom within about 1.3 times the sum of the covalent radii, which at a saddle can be a mere contact. Energies count from the surface before the step, with any arriving gas far away. An imaginary wavenumber is from DFT's curvature along a direction that the optimiser's model gave, so its size is a lower limit. Stiff vibrations are the harmonic ones above 1300 cm⁻¹, of the atoms around the reacting bonds alone. Bader's charges are left out where their basins were doubtful, and on a slab with covalent bonds between like atoms, where their signs can mislead. Löwdin's are on another scale, and are too positive by the electrons that their orbitals miss, as their mean shows. Atoms' moments are Hirshfeld's. A slab's gap and edges are those of the whole thin slab at its k-points, surface states and underside included, so they aren't the material's own. Those points omit Γ, so they can overstate even the slab's gap, and serve only to compare states. The dipole is the whole cell's, and is positive where its positive end is on top.", "in_order": [{"state": "the surface before the step", "is": "a minimum", "energy_eV": 0.0, "lengths_Å": {"H147–Si12": 4.56, "Si145–H147": 1.49}, "stiff_vibrations_per_cm": [2150, 2177], "bonded_neighbours_Å": {"Si12": "Si28 2.32, Si24 2.33, Si11 2.39", "Si145": "H147 1.49, H146 1.49, Si11 2.40, Si15 2.40", "H147": "Si145 1.49"}, "loewdin_charges_e": {"Si12": 0.04, "Si145": 0.35, "H147": -0.05, "mean of all atoms": 0.04}, "moments_muB": {"cell": 0.0, "Si12": 0.57, "Si16": -0.56}, "gap_eV": {"r²SCAN+rVV10": 0.67, "HSE06-D3(BJ)": 1.03}, "band_edges_from_the_vacuum_eV": {"r²SCAN+rVV10": {"highest_filled": -5.17, "lowest_empty": -4.5}, "HSE06-D3(BJ)": {"highest_filled": -5.32, "lowest_empty": -4.29}}, "dipole_e_Å": -0.14}, {"state": "the path's start", "is": "a minimum", "energy_eV": 0.12, "lengths_Å": {"H147–Si12": 4.71, "Si145–H147": 1.49}}, {"state": "the saddle", "is": "a saddle", "energy_eV": 1.05, "lengths_Å": {"H147–Si12": 1.68, "Si145–H147": 1.83}, "angles_deg": {"Si145–H147–Si12": 106}, "imaginary_wavenumber_per_cm": 285, "stiff_vibrations_per_cm": [1380, 2115], "bonded_neighbours_Å": {"Si12": "H147 1.68, Si28 2.33, Si11 2.37, Si24 2.42, Si145 2.81", "Si145": "H146 1.50, H147 1.83, Si11 2.33, Si15 2.48, Si12 2.81", "H147": "Si12 1.68, Si145 1.83"}, "loewdin_charges_e": {"Si12": 0.21, "Si145": 0.42, "H147": -0.06, "mean of all atoms": 0.04}, "gap_eV": {"r²SCAN+rVV10": 0.75, "HSE06-D3(BJ)": 1.12}, "dipole_e_Å": -0.07}, {"state": "the path's end", "is": "a minimum", "energy_eV": 0.09, "lengths_Å": {"H147–Si12": 1.49, "Si145–H147": 4.13}, "stiff_vibrations_per_cm": [2124, 2163], "bonded_neighbours_Å": {"Si12": "H147 1.49, Si28 2.34, Si24 2.35, Si11 2.41", "Si145": "H146 1.50, Si11 2.36, Si15 2.37", "H147": "Si12 1.49"}, "loewdin_charges_e": {"Si12": 0.17, "Si145": 0.21, "H147": -0.04, "mean of all atoms": 0.04}, "moments_muB": {"cell": -2.0, "Si145": -0.65, "Si16": -0.62}, "gap_eV": {"r²SCAN+rVV10": 0.77, "HSE06-D3(BJ)": 1.15}, "dipole_e_Å": -0.14}]}, "structures": {"about": "Positions in Å of the reacting groups and the atoms that hold them, with the vacuum along +z. The slab is periodic in its plane, so two bonded atoms may be printed a cell apart. The minima and saddles are r²SCAN+rVV10's.", "the path's start": "Si11 8.21 7.77 15.08; Si12 10.52 7.62 14.59; Si15 8.35 11.16 15.09; Si24 11.28 5.55 13.92; Si28 11.31 9.62 13.82; Si145 7.49 9.50 16.59; H146 6.01 9.43 16.49; H147 7.87 9.43 18.04", "the saddle": "Si11 8.12 7.67 14.89; Si12 10.49 7.76 14.87; Si15 8.59 11.08 15.06; Si24 11.22 5.62 14.00; Si28 11.26 9.63 13.72; Si145 8.75 9.14 16.59; H146 8.84 8.93 18.07; H147 10.45 8.49 16.38", "the path's end": "Si11 8.28 7.79 15.09; Si12 10.68 7.60 15.08; Si15 8.21 11.19 15.07; Si24 11.22 5.63 13.92; Si28 11.29 9.45 13.80; Si145 7.50 9.47 16.55; H146 7.66 9.48 18.04; H147 11.22 7.67 16.47"}, "notes_on_the_results": {"doubts": ["A further relaxation, which began with an unpaired electron on each lone dangling bond, lowered the surface before the step by 0.28 eV and the path's end by 0.25 eV in r²SCAN+rVV10, and the values use that form. The way to it wasn't calculated, and any other state with two such bonds may be too high by about as much.", "The program warned of the lowest product in HSE06-D3(BJ) (dispersion reference change).", "The total spin changes between the saddle and the path's end. The crossing between the spin states wasn't calculated, and may lie higher or slow the step.", "The program warned of the electronic state or energy of the path's end (misaligned moment, uncompensated moments)."]}, "run_times": ["relaxations with the learned potential PET-MAD and D3(BJ) (147 atoms): 80 s on 8 vCPUs (AMD EPYC).", "r²SCAN+rVV10 relaxation in our DFT code, with the learned potential PET-MAD choosing the steps, 9 runs (147 to 149 atoms): 58 to 783 s each on 16 vCPUs (AMD EPYC, Intel Xeon).", "r²SCAN+rVV10 single point in our DFT code, with a search for lower electronic states, 10 runs (147 atoms): 163 to 290 s each on 16 vCPUs (AMD EPYC, Intel Xeon).", "search for the step's paths with the learned potential PET-MAD and D3(BJ) (147 atoms): 870 s on 16 vCPUs (AMD EPYC).", "r²SCAN+rVV10 search for saddles and their ends in our DFT code, with the learned potential PET-MAD choosing the steps (147 atoms): 1,587 s on 16 vCPUs (AMD EPYC).", "rev-vdW-DF2 single point in our DFT code, with a search for lower electronic states, 2 runs (147 atoms): 117 to 167 s each on 16 vCPUs (AMD EPYC).", "RPBE single point in our DFT code, with a search for lower electronic states, 2 runs (147 atoms): 67 to 101 s each on 16 vCPUs (AMD EPYC).", "HSE06-D3(BJ) single point in our DFT code, with a search for lower electronic states, 2 runs (147 atoms): 520 to 658 s each on 16 vCPUs (AMD EPYC, Intel Xeon).", "rev-vdW-DF2 single points on 2 structures in our DFT code, with a search for lower electronic states (147 atoms): 243 s on 16 vCPUs (AMD EPYC).", "RPBE single points on 2 structures in our DFT code, with a search for lower electronic states (147 atoms): 141 s on 16 vCPUs (AMD EPYC).", "HSE06-D3(BJ) single points on 2 structures in our DFT code, with a search for lower electronic states (147 atoms): 2,748 s on 16 vCPUs (AMD EPYC 9755).", "r²SCAN+rVV10 force constants by finite differences in our DFT code, 3 runs (147 atoms): 567 to 2,503 s each on 16 vCPUs (AMD EPYC, Intel Xeon).", "search for the lowest product with the learned potential PET-MAD and D3(BJ) (147 atoms): 410 s on 16 vCPUs (Intel Xeon)."]}